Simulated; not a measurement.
{"formula": "TaNb2Mo3", "space_group": "P4/mmm", "property": "surface energy and work function", "of": {"face": "(1 0 0)", "termination": "half a plane of Mo, with TaNb2 at 1.61 Å beneath it as cut"}, "method": {"name": "r²SCAN on a slab", "program": "dft", "known_error": "In our r²SCAN tests, work functions were 0.2 eV too low on average and up to 0.7 (37 faces of 16 crystals), and five elements' mean surface energies within 21% of measurement; compounds' are untested."}, "notes": ["The surface stress is rough: in our test on one face of a metal, it went from 0.8 to 1.9 N/m with the mesh and the thickness.", "The cut leaves half of one plane on each side, and a face that ends in a whole plane can have very different values.", "The slab is bare and stoichiometric. A learned potential (PET-OMat) chose its cut and starting positions, from which r²SCAN relaxed it. A reconstruction may have been missed, and no other thickness was tried.", "The values leave out spin–orbit coupling."], "values": {"surface_energy_J_per_m2": 3.26, "work_function_eV": 3.81, "tensile_surface_stress_averaged_over_directions_N_per_m": 1.6, "outer_atoms_move_out_from_slab_middle_A": {"Mo": -0.14}}, "structure": {"cell": {"a": 3.217, "c": 9.659}, "sites": [["Ta", "1a", 0, 0, 0], ["Nb", "2g", 0, 0, 0.3331], ["Mo", "1d", 0.5, 0.5, 0.5], ["Mo", "2h", 0.5, 0.5, 0.1669]], "relaxed_in": "r²SCAN", "starting_structure": "a calculated one from the Open Quantum Materials Database", "slab": {"atoms": 60, "thickness_A": 16.1, "surface_cell": {"a": 3.22, "b": 19.32, "gamma": 90.0}}}, "ground_state": {"method": "r²SCAN", "program": "dft", "energy_above_hull_meV_per_atom": 2, "magnetic_order": "none"}, "notes_on_the_results": {"notes": ["Relaxing forms new Mo–Mo bonds of 2.45 Å in place of severed ones.", "The cut breaks 25.7 Nb–Mo (2.78 to 2.79 Å), 12.9 Mo–Mo (3.22 Å), 12.9 Ta–Mo (2.79 Å), 6.4 Nb–Nb (3.22 Å) and 3.2 Ta–Ta (3.22 Å) bonds per nm², for the two new faces together.", "Another cut of this face gives 3.34 J/m², as the mean of its two sides."]}, "run_times": {"this_property": ["The learned potential PET-OMat, first guess at the structure, which DFT may not use (6 atoms): 8 s on 4 vCPUs (AMD EPYC).", "The learned potential PET-OMat, screening and relaxations of candidate slabs, 3 runs (at most 112 atoms): from 23 s (1 face) to 2.4 min (14 faces) on 16 vCPUs, summing to 4.4 min.", "r²SCAN relaxation in a fixed cell, 5 runs (cell with vacuum): from 18 s (12 atoms, 144 k-points, 4 steps) to 3.8 min (60 atoms, 24 k-points, 7 steps) on 16 vCPUs (Intel Xeon), summing to 8.0 min.", "r²SCAN single point, 6 runs: from 12 s (12 atoms, 1,071 k-points) to 2.5 min (60 atoms, 51 k-points, cell with vacuum) on 16 vCPUs, summing to 7.1 min.", "r²SCAN single point, 4 runs: from 24 s (6 atoms, 2,023 k-points) to 62 s (12 atoms, 289 k-points, cell with vacuum) on 4 vCPUs (Intel Xeon), summing to 3.0 min.", "Together these used 5.4 vCPU-hours.", "These runs were for 5 cuts of its faces together."]}}